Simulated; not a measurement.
{"formula": "NiSO4", "space_group": "Cmcm", "property": "relaxed structure and ground state", "method": {"name": "PBEsol", "program": "VASP 6.6.1", "in_general": "The crystal is relaxed with density functional theory in VASP, a plane-wave PAW code, using PBEsol, a GGA functional, with spin. DFT starts from a learned potential's guess (PET-MAD or PET-OMat) where that lies near the starting structure, and from the starting structure too where the guess goes far. A few collinear magnetic orders are tried wherever a moment survives, and the relaxation keeps the starting symmetry unless such an order lowers it. All this is at 0 K, for perfectly ordered crystals, without zero-point energy, spin–orbit coupling, a Hubbard U or long-range dispersion forces. VASP gives the energies, forces and stresses, and our own optimiser moves the atoms and the cell, with the stress corrected for the finite cutoff."}, "values": {"volume_Å3_per_atom": 10.51, "density_g_per_cm3": 4.08, "formation_energy_eV_per_atom": -1.181, "band_gap_eV": 1.0, "least_direct_gap_eV": 1.09, "magnetic_order": "antiferromagnetic", "net_spin_moment_μB_per_formula_unit": 0.0, "largest_atomic_spin_moment_μB": 1.55}, "structure": {"cell": {"a": 5.146, "b": 7.837, "c": 6.254}, "sites": [["Ni", "4a", 0, 0, 0], ["S", "4c", 0, 0.3505, 0.25], ["O", "8f", 0, 0.2503, 0.0524], ["O", "8g", 0.2379, 0.4657, 0.25]], "relaxed_in": "PBEsol", "starting_structure": "a measured one from the Crystallography Open Database", "before_relaxation": {"space_group": "Cmcm", "cell": {"a": 5.155, "b": 7.842, "c": 6.338}, "sites": [["Ni", "4a", 0, 0, 0], ["S", "4c", 0, 0.36, 0.25], ["O", "8f", 0, 0.25, 0.05], ["O", "8g", 0.25, 0.48, 0.25]]}}, "measured": ["Measured at an unlisted temperature: a = 5.155 Å, b = 7.842 Å and c = 6.338 Å (Dimaras, Acta Crystallographica 10, 313, 1957; COD 2310561). The relaxed volume is 1.6% smaller. In the measured cell, the relaxed fractional coordinates put every atom within 0.13 Å of its measured place. One S atom's 4 nearest O in the measured crystal lie at a mean of 1.56 Å, and in the relaxed one the same atoms lie at a mean of 1.49 Å. Either the calculation or the measurement may be at fault, since published coordinates are often much less sure than the cell."], "notes_on_the_results": {"notes": ["Relaxed NiSO₄: space group Cmcm, 12 atoms in the primitive cell, 10.51 Å³ per atom, 4.08 g/cm³", "Neighbours: Ni has 6 O (2 at 1.99 and 4 at 2.08 Å) [NiO₆ octahedron, angles 81 to 99°]. S has 4 O (2 at 1.46 and 2 at 1.52 Å). O1 has 1 S at 1.46 Å and 1 Ni at 1.99 Å (S–O–Ni 132°). O2 has 1 S at 1.52 Å and 2 Ni at 2.08 Å. The shortest Ni–Ni distance is 3.13 Å.", "DFT ends in this structure both from the starting structure and from a learned potential's guess.", "Formation energy: −1.181 eV per atom, from ferromagnetic fcc Ni (space group Fm-3m), orthorhombic S₈ (space group Fddd) and O₂ molecules.", "Magnetism: antiferromagnetic, with no net moment. Spins are parallel out to 3.13 Å, and opposed in all of the Ni–Ni pairs at 4.69 Å and in none at 5.15 Å. The spins form alternating (010) layers, 3.9 Å apart. The moments within atomic spheres, whose radii are about 0.4 of each atom's shortest bond and so grow with it, are Ni ±1.55, O2 ±0.07 μB.", "This is the lowest state found from ten collinear starts. On the structure relaxed from parallel spins, rougher runs with fewer k-points give the states these energies in meV per Ni, by the share of Ni–Ni pairs that are opposed: this order (none at 3.13 Å and all at 4.69 Å), −44; all at 3.13 Å and none at 4.69 Å, −39; all at 3.13 Å and half at 4.69 Å, −35; half at 3.13 Å and half at 4.69 Å, −33; parallel, 0. With each relaxed and with the full k-points, this state lies 43 meV per Ni below parallel spins. The list leaves out further states, from −33 up.", "Band gap (PBEsol): 1.00 eV, indirect. The least direct gap is 1.09 eV. That is in the zone of the magnetic cell, which is twice as large as the crystal's primitive cell and folds its bands."]}, "run_times": {"this_calculation": ["VASP, PBEsol single point, 12 runs (12 atoms): from 22 s (72 k-points, light settings) to 1.8 min (192 k-points, spin-polarised) on 16 vCPUs, summing to 11 min.", "VASP, PBEsol single point, 8 runs (24 atoms, spin-polarised): from 53 s (36 k-points, light settings) to 3.0 min (64 k-points, light settings) on 32 vCPUs, summing to 14 min.", "The learned potential PET-OMat, finite-difference Hessian to precondition DFT's relaxation, 3 runs: from 8 s (24 atoms) to 12 s (12 atoms) on 4 vCPUs (AMD EPYC), summing to 31 s.", "VASP, PBEsol relaxation, 2 runs (12 atoms, spin-polarised): 3.8 min (96 k-points, 4 steps) and 4.5 min (48 k-points, 6 steps) on 16 vCPUs (AMD EPYC).", "VASP, PBEsol relaxation (24 atoms, 24 k-points, spin-polarised, 3 steps): 3.3 min on 32 vCPUs (AMD EPYC).", "VASP, PBEsol single point with band energies (24 atoms, 72 k-points, bands at 125 k-points, spin-polarised): 12 min on 32 vCPUs (AMD EPYC).", "Together these used 21 vCPU-hours."]}}